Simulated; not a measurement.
{"formula": "V2Fe3", "space_group": "I4/mmm", "property": "magnetocrystalline anisotropy and orbital moments", "method": {"name": "r²SCAN with spin–orbit coupling, in the projected form, by second variation, summed by tetrahedra", "program": "dft", "known_error": "On 20 ferromagnetic metals in our tests, given their measured structures and orders, it had the measured easy direction for 16 and the anisotropy constant within a factor of two for 10, but another order can reverse its sign. r²SCAN has no unique form for spins that can tilt. On 60 random magnets with small cells, in the DFT code but with smearing, older PAW data and coarser k-meshes, the spin–orbit part in its multicollinear form, which we trust less, differed from the projected form's by a median of 21%, and had the other sign for 6. In the projected form, second variation came within 10% of self-consistent runs for 56 of the 58 of those that had both."}, "notes": ["The anisotropy is for 0 K, and includes the dipolar energy. We haven't tested the orbital moments against measurements.", "The remaining notes are on the crystal's structure and ground state.", "r²SCAN puts the magnetic metals Cr, Fe and Co too low in energy beside many of their compounds, so one that has been made can seem unstable, most of all where that element is among its competing phases.", "r²SCAN can give a metal moments that are too large, or that the real one lacks, and can choose the wrong order."], "values": {"anisotropy_constant_MJ_per_m3": -0.65, "anisotropy_energy_meV_per_magnetic_atom": -0.05, "easy_plane_at_right_angles_to": "c", "direction_is_clear_of_the_k_point_error": true, "field_that_turns_it_out_of_the_plane_T": 2.3, "spin_magnetisation_T": 0.72, "orbital_moments_μB": {"spins along c": {"V": -0.025, "Fe1": 0.046, "Fe2": 0.047}, "spins along a": {"V": -0.028, "Fe1": 0.046, "Fe2": 0.049}}}, "structure": {"cell": {"a": 2.941, "c": 14.378}, "sites": [["V", "4e", 0, 0, 0.3977], ["Fe", "2a", 0, 0, 0], ["Fe", "4e", 0, 0, 0.2009]], "relaxed_in": "r²SCAN", "starting_structure": "a calculated one from the Alexandria database"}, "ground_state": {"method": "r²SCAN", "program": "dft", "energy_above_hull_meV_per_atom": 25, "magnetic_order": "ferrimagnetic"}, "notes_on_the_results": {"notes": ["In the calculated order, spins are opposed in all of the Fe2–V pairs at 2.52 Å and in all of the Fe1–V pairs at 2.55 Å. An element's sites are numbered as they come in the structure. The real crystal's pattern can be another.", "Spin–orbit coupling is added to the collinear state by second variation. In r²SCAN the spin moments within atomic spheres are V −1.44, Fe1 2.45, Fe2 2.60 μB. The magnetic atoms are taken to be those of V, Fe1 and Fe2.", "The spins lie in the plane at right angles to c. Along c they cost 0.050 meV per magnetic atom more, so K = −0.65 MJ/m³, to within about 0.02 from the k-points and how they are summed.", "In meV per magnetic atom, the energy along a less that along c is made of −0.0306 from spin–orbit coupling in second variation with smearing, +0.0007 from removing the smearing and −0.0206 from the dipolar fields between the atoms (without a sample's shape). Half the change in each element's spin–orbit energy is V −0.0067, Fe −0.0236. That splits what two elements cause together equally between them, and would add up to the first part if second order were exact.", "Orbital moments are means over a site's atoms, projected on orthogonalised (Löwdin) atomic orbitals, in second variation, and positive where parallel to the atom's spin.", "As a magnet it has no easy axis, and so no magnetic hardness.", "The dipolar part is summed over the spin density of the run without spin–orbit coupling. It leaves out each atom's field on itself, taking an atom to be all the points that lie nearest to it. With touching spheres as the atoms, it would be −0.0201 meV per magnetic atom, in place of −0.0206.", "In its projected form, r²SCAN sees the spin density only along the direction that is being tested, so a tilt of the spins away from that direction has no exchange field.", "The finest k-mesh has 5,400 points. The directions' energies are summed on it by tetrahedra, which have no smearing but converge more slowly with the k-mesh. The density, the spin and orbital moments and the elements' shares have a Gaussian smearing of 0.1 eV. The PAW data and the cutoff, of 561 eV, are the defaults of the DFT code."]}, "run_times": {"this_property": ["r²SCAN single point (5 atoms, 675 k-points, spin-polarised): 11 s on 4 vCPUs (Intel Xeon).", "NumPy and SciPy, dipolar sum over the spin density: 2 s on 4 vCPUs (Intel Xeon).", "r²SCAN single point with force-theorem magnetic anisotropy, continued from the converged state (5 atoms, 675 k-points, 5,400-point k-mesh for the non-self-consistent bands, spin-polarised): 1.9 min on 4 vCPUs (Intel Xeon).", "Together these used 8.3 vCPU-minutes."]}}